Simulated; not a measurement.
{"formula": "Ca2Cu4InGa3", "space_group": "P-4m2", "property": "plasma frequency and Fermi velocity", "method": {"name": "r²SCAN", "program": "The DFT code and BoltzTraP2 26.3.1", "known_error": "In our tests on 28 metals, its plasma frequencies missed the measured ones by 13% in the median and were mostly too high, most of all in the magnets Fe and FeSn, at 1.7 and 2.6 times the measured."}, "notes": ["BoltzTraP2 interpolated the bands from 1800 irreducible k-points. The sums over the Fermi surface are at 300 K, without spin–orbit coupling. The plasma frequency is Drude's, unscreened. All electrons are taken to have one mean free path λ, which isn't calculated. Correlations that make electrons heavier are left out."], "values": {"plasma_frequency_eV": 5.59, "rms_fermi_velocity_1e5_m_per_s": 7.32, "resistivity_times_mean_free_path_1e-16_ohm_m2": 12.1, "lowest_plasma_frequency_eV": 3.74, "highest_plasma_frequency_eV": 6.32, "resistivity_times_mean_free_path_along_best_axis_1e-16_ohm_m2": 9.63, "resistivity_times_mean_free_path_along_worst_axis_1e-16_ohm_m2": 24.6}, "structure": {"cell": {"a": 4.224, "c": 10.252}, "sites": [["Ca", "2g", 0, 0.5, 0.2387], ["Cu", "1a", 0, 0, 0], ["Cu", "1b", 0.5, 0.5, 0], ["Cu", "2g", 0, 0.5, 0.6472], ["In", "1c", 0.5, 0.5, 0.5], ["Ga", "1d", 0, 0, 0.5], ["Ga", "2g", 0, 0.5, 0.8829]], "relaxed_in": "r²SCAN", "starting_structure": "a calculated one from the Alexandria database"}, "ground_state": {"method": "r²SCAN", "program": "dft", "energy_above_hull_meV_per_atom": 47, "magnetic_order": "none"}, "notes_on_the_results": {"notes": ["The plasma frequency is 6.32 eV in the ab plane and 3.74 along c, with a root mean square of 5.59. On their own k-mesh, these sums have 0.41 states per eV and atom at the Fermi level.", "The resistivity times λ is 9.63 × 10⁻¹⁶ Ω m² in the ab plane and 24.6 along c, with a harmonic mean of 12.1."]}, "run_times": {"this_property": ["r²SCAN single point with band energies (10 atoms, 256 k-points, bands at 50 k-points): 27 s on 4 vCPUs (AMD EPYC).", "r²SCAN single point with band energies, 9 runs (10 atoms, 256 k-points): from 17 s (bands at 126 k-points) to 40 s (bands at 900 k-points) on 16 vCPUs (AMD EPYC), summing to 4.5 min.", "BoltzTraP2, band interpolation and Boltzmann transport, 5 runs (10 atoms, 8 bands): from 6 s (50 irreducible k-points) to 34 s (1,800 irreducible k-points) on 4 vCPUs (AMD EPYC), summing to 72 s.", "Together these used 78 vCPU-minutes."]}}